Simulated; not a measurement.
{"formula": "NiPt(BO3)2", "space_group": "R-3", "property": "effective masses", "method": {"name": "r²SCAN+U without spin–orbit coupling or phonons, as the bare bands' conductivity masses, averaged over each edge's carriers at 300 K", "program": "The DFT code and BoltzTraP2 26.3.1"}, "notes": ["A carrier's mass is the harmonic mean over directions.", "The distance to the next band is the least at one k-point, among the states within 0.1 eV of the edge.", "A density-of-states mass is that of one band with both spins which would hold as many carriers.", "The moments are held in their order, which a real crystal may have lost at 300 K. Another order, even of nearly the same energy, can halve or double a heavy mass.", "These masses can depend strongly on the U, and with the same U two codes differed by a quarter in one of our tests. Real carriers in such a crystal may hop as small polarons, which are left out.", "Coordinates of k are in the reciprocal axes of the conventional cell.", "The remaining notes are on the crystal's structure and ground state.", "In our tests on oxides of divalent Mn or Ni, the gap in r²SCAN with a U was mostly too narrow, by up to 1.8 eV.", "r²SCAN+U can choose the wrong magnetic order, or give one to a crystal that really has none."], "caution": "Some of these results are doubtful; see the notes after them.", "values": {"electron_mass_mₑ": 3.3, "electron_masses_by_direction_mₑ": {"in the ab plane": 3.2, "along c": 3.7}, "electron_density_of_states_mass_mₑ": 6.4, "effective_density_of_conduction_states_at_300_K_per_cm3": 4.1e+20, "conduction_bottom_at": "zone-boundary point k = (0, 0.5, 1)", "distance_to_the_next_conduction_band_of_its_spin_eV": 0.19, "distance_to_the_conduction_bottom_of_the_other_spin_eV": 0.13, "hole_mass_mₑ": 2.4, "hole_masses_by_direction_mₑ": {"in the ab plane": 2.5, "along c": 2.2}, "hole_density_of_states_mass_mₑ": 7.5, "effective_density_of_valence_states_at_300_K_per_cm3": 5.2e+20, "valence_top_at": "near k = (0.43, −0.18, 0.81)", "distance_to_the_next_valence_band_of_its_spin_eV": 0.23, "distance_to_the_valence_top_of_the_other_spin_eV": 0.01}, "structure": {"cell": {"a": 4.649, "c": 14.558}, "sites": [["Ni", "3a", 0, 0, 0], ["Pt", "3b", 0, 0, 0.5], ["B", "6c", 0, 0, 0.2459], ["O", "18f", 0.0033, 0.2971, 0.2478]], "relaxed_in": "r²SCAN+U (U = 2.4 eV on Ni)", "starting_structure": "a guess, made by putting other elements into another crystal's structure, and relaxing or resizing it with learned potentials"}, "ground_state": {"method": "r²SCAN+U", "program": "dft", "energy_above_hull_meV_per_atom": 0, "magnetic_order": "ferromagnetic", "kind_of_order_is_decided_in_this_method": false}, "notes_on_the_results": {"notes": ["HSE06 puts the valence top near k = (0.57, −0.36, 0.96), so the holes' masses may differ from these.", "The remaining notes are on the crystal's structure and ground state.", "The magnetic order is undecided, since the lowest states are too close to rank with confidence.", "The gap depends on the order: in r²SCAN+U and on the same k-points, another state, with opposed spins and no net moment, has a gap that is 0.05 eV wider."], "on_the_method": {"known_error": "We have no test on magnets or on bands as narrow as its electrons', whose masses depend strongly on the functional and the U, and whose real carriers often hop as small polarons."}}, "run_times": {"this_property": ["r²SCAN+U single point with band energies, 5 runs (10 atoms, 448 k-points, spin-polarised): from 10 s (bands at 114 k-points) to 16 s (bands at 291 k-points) on 16 vCPUs (AMD EPYC), summing to 68 s.", "r²SCAN+U single point with band energies (10 atoms, 448 k-points, bands at 1 k-point, spin-polarised): 18 s on 4 vCPUs (AMD EPYC).", "BoltzTraP2, band interpolation and Boltzmann transport (10 atoms, 8 bands, 634 irreducible k-points): 20 s on 4 vCPUs (AMD EPYC).", "Together these used 21 vCPU-minutes."]}}